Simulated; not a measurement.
{"formula": "TiNiPtGa", "space_group": "F-43m", "property": "Bader charges", "method": {"name": "r²SCAN, with Bader's analysis of the density", "program": "our DFT code", "known_error": "In our tests on over 100 crystals, our DFT code's and VASP's mean charges of an element differed by 0.01 e in the median, and by about 0.3 e at most, in perchlorates, where our DFT code's match a calculation with all the electrons."}, "notes": ["A Bader charge is not an oxidation state: in a salt it's usually smaller, and in an alloy it also counts how the atoms share the space.", "Our own script averages the atoms' charges, and gives any maximum of the density on a bond between two like atoms of a non-metal or metalloid to those atoms.", "Electrons between the atoms, as in an electride, count as an atom's unless the density has a maximum there.", "The values leave out spin–orbit coupling."], "values": {"mean_charges_e": {"Ti": 1.53, "Ni": -0.38, "Pt": -1.53, "Ga": 0.39}, "mean_basin_volumes_Å3": {"Ti": 9.2, "Ni": 13.2, "Pt": 20.9, "Ga": 12.4}}, "structure": {"cell": {"a": 6.062}, "sites": [["Ti", "4a", 0, 0, 0], ["Ni", "4c", 0.25, 0.25, 0.25], ["Pt", "4d", 0.75, 0.75, 0.75], ["Ga", "4b", 0.5, 0.5, 0.5]], "relaxed_in": "r²SCAN", "starting_structure": "a calculated one from the Open Quantum Materials Database"}, "ground_state": {"method": "r²SCAN", "program": "our DFT code", "energy_above_hull_meV_per_atom": 51, "magnetic_order": "none"}, "run_times": {"this_property": ["Our DFT code, r²SCAN single point with Bader charges (4 atoms, 16×16×16 k-mesh): 20 s on 4 vCPUs (Intel Xeon)."]}}